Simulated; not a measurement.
{"material": "amorphous Ta₀.₉Si₀.₁O₁.₇₈N₀.₄₅ on GaN", "family": "amorphous insulators on GaN and silicon carbide", "design": {"channel": "GaN", "host": "Ta", "guest": "Si", "share": 0.1, "nitrogen": 0.2}, "what": "one periodic stack of amorphous Ta₀.₉Si₀.₁O₁.₇₈N₀.₄₅ and GaN(0001), with two interfaces", "formula": "Ga120Ta30H18N136O66Si3", "method": "Quenched from the melt with the learned potential PET-MAD, and partly relaxed in r²SCAN with the channel's inner planes held. The barriers use this stack's line-up, HSE06 edges for the channel, and dielectric-dependent PBE0 edges for the vibrating glass. The channel is two mirrored halves, whose backs are capped with hydrogen and face each other across a gap.", "check_against_measurements": {"summary": "Barriers for holes were compared with 18 photoemission values from three groups, mostly of simple oxides on GaN. A change of insulator within one group's values was 0.63 eV off, against 1.03 eV for predicting no change, but among the metal oxides alone it was hardly better than predicting no change. Barriers for electrons failed the same check (1.6 eV off, no better than no change), and oxynitrides, the interface's own dipole and the other properties are unchecked.", "properties": {"barrier for holes": {"bar": "missed, with an error in a change of 0.63 eV, where 0.5 was allowed and predicting no change gives 1.03", "least_change_taken_as_resolved": "0.65 eV"}}, "failed": {"barrier for electrons": "an error in a change of 1.63 eV, against a bar of 0.50 and 1.60 for predicting no change"}}, "known_limit": "Against 12 measured cases on GaN and SiC, ten of this method's conduction edges were within about 0.8 eV, as often high as low. MgO's was about 3 eV too low, and that of an oxide of Al and Ti 1.5 eV too high. So a change in the barrier for electrons between insulators was no better than predicting none.", "caveats": ["By our own rule, a cell is partly crystallised if its cations' strongest Bragg peak is over half a perfect crystal's. Glassy ones have 0.15 to 0.4 of it, and some lie between.", "The hybrid's gaps of these glasses can miss those of real films by about 2 eV either way. Silica's is 9.9 eV against a measured 8.9 (Afanas'ev and Stesmans, 2000), and MgO's barriers on GaN are 2.3 eV for holes and 0.1 for electrons, against a measured 1.2 and 2.8 (Supardan and colleagues, 2019)."], "against_photoemission": "This very pair wasn't compared. In the check's Ta₂O₅ on GaN, the insulator's conduction edge over the channel's valence edge is 0.78 eV above one group's measured value, and the barrier for holes is 0.44 eV above one group's measured value. Nitrogen moves the valence edge, and this design may miss by another amount.", "quench_ps": 13.8, "partly_crystallised": false, "strongest_bragg_peak_of_the_cations": 0.358, "barriers_ev": {"electrons": 1.304, "holes": -0.214}, "r2scan_gap_at_one_k_point_ev": 1.744, "largest_force_left_ev_angstrom": 0.061, "structure_from_learned_potential": {"lattice_angstrom": [[9.567, 5.524, 0.0], [-9.567, 5.524, 0.0], [0.0, 0.0, 46.074]], "sites_fractional": [["Ga", 0.0054, 0.5073, 0.6088], ["Ga", 0.1686, 0.8371, 0.6045], ["Ga", 0.9975, 0.0002, 0.6035], ["Ga", 0.1682, 0.3406, 0.6075], ["Ga", 0.3361, 0.6712, 0.6072], ["Ga", 0.3196, 0.1654, 0.6118], ["Ga", 0.504, 0.5014, 0.6096], ["Ga", 0.6663, 0.8363, 0.6078], ["Ga", 0.4966, 0.9985, 0.6118], ["Ga", 0.6703, 0.3378, 0.6097], ["Ga", 0.8411, 0.6754, 0.6108], ["Ga", 0.8373, 0.1731, 0.6101], ["N", 0.1695, 0.6688, 0.5934], ["N", 0.3366, 0.008, 0.5957], ["N", 0.1631, 0.172, 0.5932], ["N", 0.3395, 0.5038, 0.595], ["N", 0.5011, 0.8376, 0.5948], ["N", 0.4973, 0.3298, 0.5973], ["N", 0.6704, 0.6683, 0.5959], ["N", 0.8297, 0.0055, 0.5941], ["N", 0.6657, 0.1667, 0.5973], ["N", 0.8365, 0.5072, 0.5959], ["N", 0.0, 0.8349, 0.5928], ["N", 0.9998, 0.3385, 0.5945], ["Ga", 0.1667, 0.666, 0.5517], ["Ga", 0.3354, 0.0025, 0.5531], ["Ga", 0.1676, 0.1681, 0.5517], ["Ga", 0.3345, 0.5003, 0.5525], ["Ga", 0.5004, 0.8345, 0.5526], ["Ga", 0.4993, 0.3322, 0.5538], ["Ga", 0.6675, 0.6665, 0.5531], ["Ga", 0.8321, 0.0015, 0.552], ["Ga", 0.6663, 0.1661, 0.5538], ["Ga", 0.834, 0.5015, 0.5532], ["Ga", 0.9989, 0.8323, 0.5512], ["Ga", 0.9995, 0.3338, 0.5525], ["N", 0.0, 0.5, 0.5387], ["N", 0.1667, 0.8333, 0.5387], ["N", 0.0, 0.0, 0.5387], ["N", 0.1667, 0.3333, 0.5387], ["N", 0.3333, 0.6667, 0.5387], ["N", 0.3333, 0.1667, 0.5387], ["N", 0.5, 0.5, 0.5387], ["N", 0.6667, 0.8333, 0.5387], ["N", 0.5, 0.0, 0.5387], ["N", 0.6667, 0.3333, 0.5387], ["N", 0.8333, 0.6667, 0.5387], ["N", 0.8333, 0.1667, 0.5387], ["Ga", 0.0, 0.5, 0.4962], ["Ga", 0.1667, 0.8333, 0.4962], ["Ga", 0.0, 0.0, 0.4962], ["Ga", 0.1667, 0.3333, 0.4962], ["Ga", 0.3333, 0.6667, 0.4962], ["Ga", 0.3333, 0.1667, 0.4962], ["Ga", 0.5, 0.5, 0.4962], ["Ga", 0.6667, 0.8333, 0.4962], ["Ga", 0.5, 0.0, 0.4962], ["Ga", 0.6667, 0.3333, 0.4962], ["Ga", 0.8333, 0.6667, 0.4962], ["Ga", 0.8333, 0.1667, 0.4962], ["N", 0.1667, 0.6667, 0.4823], ["N", 0.3333, 1.0, 0.4823], ["N", 0.1667, 0.1667, 0.4823], ["N", 0.3333, 0.5, 0.4823], ["N", 0.5, 0.8333, 0.4823], ["N", 0.5, 0.3333, 0.4823], ["N", 0.6667, 0.6667, 0.4823], ["N", 0.8333, 1.0, 0.4823], ["N", 0.6667, 0.1667, 0.4823], ["N", 0.8333, 0.5, 0.4823], ["N", 0.0, 0.8333, 0.4823], ["N", 1.0, 0.3333, 0.4823], ["Ga", 0.1667, 0.6667, 0.4399], ["Ga", 0.3333, 1.0, 0.4399], ["Ga", 0.1667, 0.1667, 0.4399], ["Ga", 0.3333, 0.5, 0.4399], ["Ga", 0.5, 0.8333, 0.4399], ["Ga", 0.5, 0.3333, 0.4399], ["Ga", 0.6667, 0.6667, 0.4399], ["Ga", 0.8333, 1.0, 0.4399], ["Ga", 0.6667, 0.1667, 0.4399], ["Ga", 0.8333, 0.5, 0.4399], ["Ga", 0.0, 0.8333, 0.4399], ["Ga", 1.0, 0.3333, 0.4399], ["N", 0.0, 0.5, 0.426], ["N", 0.1667, 0.8333, 0.426], ["N", 0.0, 0.0, 0.426], ["N", 0.1667, 0.3333, 0.426], ["N", 0.3333, 0.6667, 0.426], ["N", 0.3333, 0.1667, 0.426], ["N", 0.5, 0.5, 0.426], ["N", 0.6667, 0.8333, 0.426], ["N", 0.5, 0.0, 0.426], ["N", 0.6667, 0.3333, 0.426], ["N", 0.8333, 0.6667, 0.426], ["N", 0.8333, 0.1667, 0.426], ["Ga", 0.0, 0.5, 0.3835], ["Ga", 0.1667, 0.8333, 0.3835], ["Ga", 0.0, 0.0, 0.3835], ["Ga", 0.1667, 0.3333, 0.3835], ["Ga", 0.3333, 0.6667, 0.3835], ["Ga", 0.3333, 0.1667, 0.3835], ["Ga", 0.5, 0.5, 0.3835], ["Ga", 0.6667, 0.8333, 0.3835], ["Ga", 0.5, 0.0, 0.3835], ["Ga", 0.6667, 0.3333, 0.3835], ["Ga", 0.8333, 0.6667, 0.3835], ["Ga", 0.8333, 0.1667, 0.3835], ["N", 0.1667, 0.6667, 0.3696], ["N", 0.3333, 1.0, 0.3696], ["N", 0.1667, 0.1667, 0.3696], ["N", 0.3333, 0.5, 0.3696], ["N", 0.5, 0.8333, 0.3696], ["N", 0.5, 0.3333, 0.3696], ["N", 0.6667, 0.6667, 0.3696], ["N", 0.8333, 1.0, 0.3696], ["N", 0.6667, 0.1667, 0.3696], ["N", 0.8333, 0.5, 0.3696], ["N", 0.0, 0.8333, 0.3696], ["N", 1.0, 0.3333, 0.3696], ["H", 0.3333, 1.0, 0.3475], ["H", 0.1667, 0.1667, 0.3475], ["H", 0.3333, 0.5, 0.3475], ["H", 0.5, 0.8333, 0.3475], ["H", 0.6667, 0.6667, 0.3475], ["H", 0.6667, 0.1667, 0.3475], ["H", 0.8333, 0.5, 0.3475], ["H", 0.0, 0.8333, 0.3475], ["H", 1.0, 0.3333, 0.3475], ["Ga", 0.0024, 0.501, 0.0009], ["Ga", 0.168, 0.8306, 0.0028], ["Ga", 0.0075, 0.9992, 0.998], ["Ga", 0.1709, 0.3339, 0.9999], ["Ga", 0.3344, 0.6636, 0.0003], ["Ga", 0.3349, 0.165, 0.9994], ["Ga", 0.5007, 0.4976, 0.0007], ["Ga", 0.6662, 0.8276, 0.0003], ["Ga", 0.5048, 0.999, 0.9958], ["Ga", 0.6691, 0.3366, 0.003], ["Ga", 0.8369, 0.6665, 0.0012], ["Ga", 0.835, 0.1648, 0.0071], ["N", 0.1691, 0.6643, 0.0149], ["N", 0.3396, 0.0006, 0.0131], ["N", 0.1707, 0.1681, 0.0135], ["N", 0.3347, 0.4985, 0.015], ["N", 0.501, 0.8351, 0.013], ["N", 0.4974, 0.3303, 0.0147], ["N", 0.6695, 0.6636, 0.0146], ["N", 0.8372, 0.9972, 0.0126], ["N", 0.6673, 0.1644, 0.0141], ["N", 0.837, 0.4996, 0.015], ["N", 0.002, 0.8333, 0.015], ["N", 0.0014, 0.3328, 0.0142], ["Ga", 0.1675, 0.6665, 0.0569], ["Ga", 0.3351, 0.0009, 0.0558], ["Ga", 0.1676, 0.167, 0.0559], ["Ga", 0.3338, 0.5, 0.0566], ["Ga", 0.4996, 0.8341, 0.0556], ["Ga", 0.4984, 0.3328, 0.0567], ["Ga", 0.6668, 0.6655, 0.0566], ["Ga", 0.8342, 0.9975, 0.0566], ["Ga", 0.6647, 0.1654, 0.057], ["Ga", 0.8343, 0.5006, 0.057], ["Ga", 0.0001, 0.8335, 0.0567], ["Ga", 0.002, 0.335, 0.0572], ["N", 0.0, 0.5, 0.0703], ["N", 0.1667, 0.8333, 0.0703], ["N", 0.0, 0.0, 0.0703], ["N", 0.1667, 0.3333, 0.0703], ["N", 0.3333, 0.6667, 0.0703], ["N", 0.3333, 0.1667, 0.0703], ["N", 0.5, 0.5, 0.0703], ["N", 0.6667, 0.8333, 0.0703], ["N", 0.5, 0.0, 0.0703], ["N", 0.6667, 0.3333, 0.0703], ["N", 0.8333, 0.6667, 0.0703], ["N", 0.8333, 0.1667, 0.0703], ["Ga", 0.0, 0.5, 0.1127], ["Ga", 0.1667, 0.8333, 0.1127], ["Ga", 0.0, 0.0, 0.1127], ["Ga", 0.1667, 0.3333, 0.1127], ["Ga", 0.3333, 0.6667, 0.1127], ["Ga", 0.3333, 0.1667, 0.1127], ["Ga", 0.5, 0.5, 0.1127], ["Ga", 0.6667, 0.8333, 0.1127], ["Ga", 0.5, 0.0, 0.1127], ["Ga", 0.6667, 0.3333, 0.1127], ["Ga", 0.8333, 0.6667, 0.1127], ["Ga", 0.8333, 0.1667, 0.1127], ["N", 0.1667, 0.6667, 0.1266], ["N", 0.3333, 1.0, 0.1266], ["N", 0.1667, 0.1667, 0.1266], ["N", 0.3333, 0.5, 0.1266], ["N", 0.5, 0.8333, 0.1266], ["N", 0.5, 0.3333, 0.1266], ["N", 0.6667, 0.6667, 0.1266], ["N", 0.8333, 1.0, 0.1266], ["N", 0.6667, 0.1667, 0.1266], ["N", 0.8333, 0.5, 0.1266], ["N", 0.0, 0.8333, 0.1266], ["N", 1.0, 0.3333, 0.1266], ["Ga", 0.1667, 0.6667, 0.1691], ["Ga", 0.3333, 1.0, 0.1691], ["Ga", 0.1667, 0.1667, 0.1691], ["Ga", 0.3333, 0.5, 0.1691], ["Ga", 0.5, 0.8333, 0.1691], ["Ga", 0.5, 0.3333, 0.1691], ["Ga", 0.6667, 0.6667, 0.1691], ["Ga", 0.8333, 1.0, 0.1691], ["Ga", 0.6667, 0.1667, 0.1691], ["Ga", 0.8333, 0.5, 0.1691], ["Ga", 0.0, 0.8333, 0.1691], ["Ga", 1.0, 0.3333, 0.1691], ["N", 0.0, 0.5, 0.183], ["N", 0.1667, 0.8333, 0.183], ["N", 0.0, 0.0, 0.183], ["N", 0.1667, 0.3333, 0.183], ["N", 0.3333, 0.6667, 0.183], ["N", 0.3333, 0.1667, 0.183], ["N", 0.5, 0.5, 0.183], ["N", 0.6667, 0.8333, 0.183], ["N", 0.5, 0.0, 0.183], ["N", 0.6667, 0.3333, 0.183], ["N", 0.8333, 0.6667, 0.183], ["N", 0.8333, 0.1667, 0.183], ["Ga", 0.0, 0.5, 0.2255], ["Ga", 0.1667, 0.8333, 0.2255], ["Ga", 0.0, 0.0, 0.2255], ["Ga", 0.1667, 0.3333, 0.2255], ["Ga", 0.3333, 0.6667, 0.2255], ["Ga", 0.3333, 0.1667, 0.2255], ["Ga", 0.5, 0.5, 0.2255], ["Ga", 0.6667, 0.8333, 0.2255], ["Ga", 0.5, 0.0, 0.2255], ["Ga", 0.6667, 0.3333, 0.2255], ["Ga", 0.8333, 0.6667, 0.2255], ["Ga", 0.8333, 0.1667, 0.2255], ["N", 0.1667, 0.6667, 0.2394], ["N", 0.3333, 1.0, 0.2394], ["N", 0.1667, 0.1667, 0.2394], ["N", 0.3333, 0.5, 0.2394], ["N", 0.5, 0.8333, 0.2394], ["N", 0.5, 0.3333, 0.2394], ["N", 0.6667, 0.6667, 0.2394], ["N", 0.8333, 1.0, 0.2394], ["N", 0.6667, 0.1667, 0.2394], ["N", 0.8333, 0.5, 0.2394], ["N", 0.0, 0.8333, 0.2394], ["N", 1.0, 0.3333, 0.2394], ["H", 0.3333, 1.0, 0.2615], ["H", 0.1667, 0.1667, 0.2615], ["H", 0.3333, 0.5, 0.2615], ["H", 0.5, 0.8333, 0.2615], ["H", 0.6667, 0.6667, 0.2615], ["H", 0.6667, 0.1667, 0.2615], ["H", 0.8333, 0.5, 0.2615], ["H", 0.0, 0.8333, 0.2615], ["H", 1.0, 0.3333, 0.2615], ["O", 0.5118, 0.264, 0.8594], ["Ta", 0.1438, 0.4197, 0.811], ["Ta", 0.8606, 0.3533, 0.6719], ["O", 0.3656, 0.1545, 0.9565], ["Ta", 0.3745, 0.3087, 0.8407], ["O", 0.7152, 0.1295, 0.7693], ["O", 0.6487, 0.34, 0.9641], ["O", 0.3275, 0.6602, 0.6471], ["O", 0.8931, 0.0181, 0.6908], ["O", 0.8323, 0.5998, 0.8044], ["N", 0.8135, 0.3225, 0.8619], ["O", 0.6465, 0.0537, 0.8833], ["O", 0.6487, 0.4479, 0.7218], ["O", 0.8523, 0.8412, 0.8665], ["N", 0.1613, 0.3521, 0.6492], ["Ta", 0.6702, 0.6883, 0.8668], ["O", 0.6775, 0.8271, 0.6474], ["N", 0.447, 0.2599, 0.6934], ["Ta", 0.513, 0.6523, 0.9378], ["O", 0.7112, 0.5324, 0.8669], ["O", 0.937, 0.0922, 0.7496], ["N", 0.4447, 0.4924, 0.858], ["N", 0.166, 0.0228, 0.7536], ["Ta", 0.9655, 0.6238, 0.9341], ["Ta", 0.8097, 0.8343, 0.6729], ["N", 0.1616, 0.1537, 0.7006], ["N", 0.1929, 0.6974, 0.6945], ["O", 0.5691, 0.8485, 0.7751], ["Ta", 0.1735, 0.4875, 0.9351], ["Ta", 0.7718, 0.1317, 0.852], ["O", 0.1688, 0.8539, 0.797], ["O", 0.2524, 0.3382, 0.8147], ["Ta", 0.0171, 0.6768, 0.7908], ["O", 0.3284, 0.6367, 0.9608], ["O", 0.0234, 0.5198, 0.9605], ["Ta", 0.1701, 0.783, 0.8784], ["O", 0.3236, 0.9471, 0.9068], ["Ta", 0.9221, 0.2372, 0.768], ["O", 0.492, 0.505, 0.9613], ["Ta", 0.035, 0.0158, 0.7287], ["O", 0.0467, 0.8097, 0.9138], ["Ta", 0.0101, 0.4637, 0.8784], ["O", 0.5005, 0.567, 0.7652], ["O", 0.313, 0.7614, 0.8634], ["O", 0.7273, 0.3575, 0.6485], ["Ta", 0.8123, 0.6404, 0.7237], ["O", 0.9381, 0.2599, 0.8102], ["Ta", 0.0689, 0.1563, 0.6648], ["O", 0.1522, 0.3473, 0.9611], ["Ta", 0.0655, 0.7591, 0.6782], ["O", 0.4753, 0.9623, 0.6512], ["O", 0.8776, 0.7172, 0.6515], ["Ta", 0.414, 0.6697, 0.7687], ["O", 0.2497, 0.623, 0.7462], ["O", 0.4403, 0.9753, 0.7855], ["O", 0.8684, 0.6594, 0.9624], ["O", 0.1824, 0.827, 0.9625], ["Si", 0.5337, 0.2045, 0.948], ["O", 0.0186, 0.6299, 0.8593], ["O", 0.0704, 0.5509, 0.8001], ["O", 0.4868, 0.0391, 0.7125], ["Ta", 0.3096, 0.0435, 0.7813], ["Ta", 0.0709, 0.5605, 0.7287], ["O", 0.0239, 0.5108, 0.6494], ["Ta", 0.676, 0.361, 0.8805], ["O", 0.8333, 0.4818, 0.9108], ["O", 0.8749, 0.2083, 0.6515], ["O", 0.6594, 0.6978, 0.8223], ["O", 0.2449, 0.9602, 0.6895], ["Ta", 0.3567, 0.5975, 0.8699], ["N", 0.0653, 0.0018, 0.9601], ["O", 0.6363, 0.6572, 0.9085], ["O", 0.1504, 0.816, 0.6432], ["Ta", 0.1817, 0.9655, 0.9398], ["O", 0.2079, 0.1839, 0.8619], ["N", 0.2408, 0.1478, 0.6494], ["N", 0.123, 0.6201, 0.9087], ["O", 0.481, 0.7951, 0.7043], ["O", 0.6419, 0.7977, 0.9618], ["Si", 0.5951, 0.9994, 0.7873], ["O", 0.7417, 0.2719, 0.7043], ["O", 0.3293, 0.6084, 0.8037], ["O", 0.0117, 0.999, 0.8148], ["Ta", 0.5079, 0.9817, 0.9144], ["O", 0.6565, 0.0287, 0.8206], ["Ta", 0.2151, 0.515, 0.6722], ["O", 0.0247, 0.3551, 0.9096], ["O", 0.3575, 0.4951, 0.6948], ["O", 0.9185, 0.5642, 0.697], ["N", 0.681, 0.6683, 0.6969], ["O", 0.5253, 0.4888, 0.6499], ["Ta", 0.5175, 0.4783, 0.6892], ["O", 0.328, 0.1454, 0.8127], ["O", 0.5456, 0.7592, 0.8667], ["O", 0.4695, 0.1946, 0.7571], ["Ta", 0.0314, 0.0091, 0.8521], ["O", 0.5342, 0.4096, 0.8085], ["N", 0.5379, 0.0517, 0.9547], ["Ta", 0.3982, 0.8777, 0.6875], ["O", 0.9646, 0.985, 0.6432], ["O", 0.1377, 0.9152, 0.8593], ["Si", 0.2866, 0.125, 0.6831], ["O", 0.1208, 0.3599, 0.7705], ["O", 0.9169, 0.1067, 0.8613], ["Ta", 0.5609, 0.2291, 0.7214], ["O", 0.7659, 0.6896, 0.7583], ["N", 0.9622, 0.8285, 0.7053], ["O", 0.0459, 0.4118, 0.6981], ["N", 0.335, 0.5404, 0.9099], ["O", 0.4931, 0.8169, 0.9204], ["N", 0.995, 0.6605, 0.7492], ["Ta", 0.6531, 0.5817, 0.7941], ["O", 0.9258, 0.3858, 0.7472], ["O", 0.5671, 0.2259, 0.9132], ["N", 0.1534, 0.4686, 0.854]]}, "structure_after_r2scan": {"lattice_angstrom": [[9.567, 5.524, 0.0], [-9.567, 5.524, 0.0], [0.0, 0.0, 46.074]], "sites_fractional": [["Ga", 0.0035, 0.5032, 0.6091], ["Ga", 0.1671, 0.8328, 0.6051], ["Ga", 0.9959, 0.9962, 0.6039], ["Ga", 0.1662, 0.3364, 0.6079], ["Ga", 0.3341, 0.667, 0.6076], ["Ga", 0.3168, 0.1612, 0.6122], ["Ga", 0.502, 0.4965, 0.6096], ["Ga", 0.6644, 0.8315, 0.6078], ["Ga", 0.4951, 0.995, 0.6113], ["Ga", 0.6684, 0.3335, 0.6094], ["Ga", 0.8388, 0.6706, 0.6104], ["Ga", 0.8355, 0.1687, 0.61], ["N", 0.1682, 0.6649, 0.5934], ["N", 0.334, 0.0039, 0.5958], ["N", 0.1609, 0.1683, 0.5933], ["N", 0.3377, 0.5002, 0.5952], ["N", 0.4992, 0.8331, 0.5949], ["N", 0.4957, 0.3256, 0.597], ["N", 0.6685, 0.6637, 0.5957], ["N", 0.828, 0.0011, 0.5941], ["N", 0.6648, 0.163, 0.597], ["N", 0.8351, 0.5032, 0.5958], ["N", 0.9991, 0.8315, 0.593], ["N", 0.9981, 0.3348, 0.5945], ["Ga", 0.1665, 0.6655, 0.5519], ["Ga", 0.3346, 0.0021, 0.5532], ["Ga", 0.1672, 0.1678, 0.5519], ["Ga", 0.3343, 0.5, 0.5527], ["Ga", 0.4998, 0.8338, 0.5527], ["Ga", 0.4989, 0.3315, 0.5538], ["Ga", 0.6672, 0.6658, 0.5531], ["Ga", 0.8319, 0.0009, 0.5521], ["Ga", 0.6663, 0.1656, 0.5537], ["Ga", 0.834, 0.5011, 0.5532], ["Ga", 0.9992, 0.832, 0.5514], ["Ga", 0.9995, 0.3334, 0.5526], ["N", 0.0, 0.5, 0.5387], ["N", 0.1667, 0.8333, 0.5387], ["N", 0.0, 0.0, 0.5387], ["N", 0.1667, 0.3333, 0.5387], ["N", 0.3333, 0.6667, 0.5387], ["N", 0.3333, 0.1667, 0.5387], ["N", 0.5, 0.5, 0.5387], ["N", 0.6667, 0.8333, 0.5387], ["N", 0.5, 0.0, 0.5387], ["N", 0.6667, 0.3333, 0.5387], ["N", 0.8333, 0.6667, 0.5387], ["N", 0.8333, 0.1667, 0.5387], ["Ga", 0.0, 0.5, 0.4962], ["Ga", 0.1667, 0.8333, 0.4962], ["Ga", 0.0, 0.0, 0.4962], ["Ga", 0.1667, 0.3333, 0.4962], ["Ga", 0.3333, 0.6667, 0.4962], ["Ga", 0.3333, 0.1667, 0.4962], ["Ga", 0.5, 0.5, 0.4962], ["Ga", 0.6667, 0.8333, 0.4962], ["Ga", 0.5, 0.0, 0.4962], ["Ga", 0.6667, 0.3333, 0.4962], ["Ga", 0.8333, 0.6667, 0.4962], ["Ga", 0.8333, 0.1667, 0.4962], ["N", 0.1667, 0.6667, 0.4823], ["N", 0.3333, 1.0, 0.4823], ["N", 0.1667, 0.1667, 0.4823], ["N", 0.3333, 0.5, 0.4823], ["N", 0.5, 0.8333, 0.4823], ["N", 0.5, 0.3333, 0.4823], ["N", 0.6667, 0.6667, 0.4823], ["N", 0.8333, 1.0, 0.4823], ["N", 0.6667, 0.1667, 0.4823], ["N", 0.8333, 0.5, 0.4823], ["N", 0.0, 0.8333, 0.4823], ["N", 1.0, 0.3333, 0.4823], ["Ga", 0.1667, 0.6667, 0.4399], ["Ga", 0.3333, 1.0, 0.4399], ["Ga", 0.1667, 0.1667, 0.4399], ["Ga", 0.3333, 0.5, 0.4399], ["Ga", 0.5, 0.8333, 0.4399], ["Ga", 0.5, 0.3333, 0.4399], ["Ga", 0.6667, 0.6667, 0.4399], ["Ga", 0.8333, 1.0, 0.4399], ["Ga", 0.6667, 0.1667, 0.4399], ["Ga", 0.8333, 0.5, 0.4399], ["Ga", 0.0, 0.8333, 0.4399], ["Ga", 1.0, 0.3333, 0.4399], ["N", 0.0, 0.5, 0.426], ["N", 0.1667, 0.8333, 0.426], ["N", 0.0, 0.0, 0.426], ["N", 0.1667, 0.3333, 0.426], ["N", 0.3333, 0.6667, 0.426], ["N", 0.3333, 0.1667, 0.426], ["N", 0.5, 0.5, 0.426], ["N", 0.6667, 0.8333, 0.426], ["N", 0.5, 0.0, 0.426], ["N", 0.6667, 0.3333, 0.426], ["N", 0.8333, 0.6667, 0.426], ["N", 0.8333, 0.1667, 0.426], ["Ga", 0.0, 0.5, 0.3835], ["Ga", 0.1667, 0.8333, 0.3835], ["Ga", 0.0, 0.0, 0.3835], ["Ga", 0.1667, 0.3333, 0.3835], ["Ga", 0.3333, 0.6667, 0.3835], ["Ga", 0.3333, 0.1667, 0.3835], ["Ga", 0.5, 0.5, 0.3835], ["Ga", 0.6667, 0.8333, 0.3835], ["Ga", 0.5, 0.0, 0.3835], ["Ga", 0.6667, 0.3333, 0.3835], ["Ga", 0.8333, 0.6667, 0.3835], ["Ga", 0.8333, 0.1667, 0.3835], ["N", 0.1667, 0.6667, 0.3696], ["N", 0.3333, 1.0, 0.3696], ["N", 0.1667, 0.1667, 0.3696], ["N", 0.3333, 0.5, 0.3696], ["N", 0.5, 0.8333, 0.3696], ["N", 0.5, 0.3333, 0.3696], ["N", 0.6667, 0.6667, 0.3696], ["N", 0.8333, 1.0, 0.3696], ["N", 0.6667, 0.1667, 0.3696], ["N", 0.8333, 0.5, 0.3696], ["N", 0.0, 0.8333, 0.3696], ["N", 1.0, 0.3333, 0.3696], ["H", 0.3333, 1.0, 0.3475], ["H", 0.1667, 0.1667, 0.3475], ["H", 0.3333, 0.5, 0.3475], ["H", 0.5, 0.8333, 0.3475], ["H", 0.6667, 0.6667, 0.3475], ["H", 0.6667, 0.1667, 0.3475], ["H", 0.8333, 0.5, 0.3475], ["H", 0.0, 0.8333, 0.3475], ["H", 1.0, 0.3333, 0.3475], ["Ga", 0.0008, 0.5028, 0.0006], ["Ga", 0.1672, 0.8327, 0.0025], ["Ga", 0.0065, 0.0013, 0.9976], ["Ga", 0.1697, 0.3363, 0.9999], ["Ga", 0.333, 0.6651, 0.9998], ["Ga", 0.3341, 0.167, 0.9992], ["Ga", 0.4996, 0.4999, 0.0003], ["Ga", 0.6644, 0.8293, 0.9996], ["Ga", 0.5029, 0.0002, 0.9955], ["Ga", 0.6677, 0.3379, 0.0026], ["Ga", 0.8357, 0.6684, 0.0009], ["Ga", 0.8343, 0.1671, 0.0064], ["N", 0.168, 0.666, 0.0147], ["N", 0.3386, 0.0025, 0.0131], ["N", 0.17, 0.1699, 0.0133], ["N", 0.3341, 0.5008, 0.0149], ["N", 0.4998, 0.8364, 0.0128], ["N", 0.4969, 0.3328, 0.0146], ["N", 0.6685, 0.666, 0.0143], ["N", 0.8359, 0.9989, 0.0123], ["N", 0.6662, 0.1658, 0.0138], ["N", 0.8355, 0.501, 0.0149], ["N", 0.0012, 0.8352, 0.0148], ["N", 0.0003, 0.3351, 0.0143], ["Ga", 0.1675, 0.6667, 0.0566], ["Ga", 0.3351, 0.0011, 0.0556], ["Ga", 0.1676, 0.1672, 0.0557], ["Ga", 0.3337, 0.5004, 0.0564], ["Ga", 0.4993, 0.8342, 0.0554], ["Ga", 0.4982, 0.3333, 0.0565], ["Ga", 0.6667, 0.6661, 0.0563], ["Ga", 0.834, 0.9978, 0.0562], ["Ga", 0.6644, 0.1656, 0.0567], ["Ga", 0.8341, 0.5007, 0.0568], ["Ga", 0.0, 0.8336, 0.0565], ["Ga", 0.0017, 0.3353, 0.057], ["N", 0.0, 0.5, 0.0703], ["N", 0.1667, 0.8333, 0.0703], ["N", 0.0, 0.0, 0.0703], ["N", 0.1667, 0.3333, 0.0703], ["N", 0.3333, 0.6667, 0.0703], ["N", 0.3333, 0.1667, 0.0703], ["N", 0.5, 0.5, 0.0703], ["N", 0.6667, 0.8333, 0.0703], ["N", 0.5, 0.0, 0.0703], ["N", 0.6667, 0.3333, 0.0703], ["N", 0.8333, 0.6667, 0.0703], ["N", 0.8333, 0.1667, 0.0703], ["Ga", 0.0, 0.5, 0.1127], ["Ga", 0.1667, 0.8333, 0.1127], ["Ga", 0.0, 0.0, 0.1127], ["Ga", 0.1667, 0.3333, 0.1127], ["Ga", 0.3333, 0.6667, 0.1127], ["Ga", 0.3333, 0.1667, 0.1127], ["Ga", 0.5, 0.5, 0.1127], ["Ga", 0.6667, 0.8333, 0.1127], ["Ga", 0.5, 0.0, 0.1127], ["Ga", 0.6667, 0.3333, 0.1127], ["Ga", 0.8333, 0.6667, 0.1127], ["Ga", 0.8333, 0.1667, 0.1127], ["N", 0.1667, 0.6667, 0.1266], ["N", 0.3333, 1.0, 0.1266], ["N", 0.1667, 0.1667, 0.1266], ["N", 0.3333, 0.5, 0.1266], ["N", 0.5, 0.8333, 0.1266], ["N", 0.5, 0.3333, 0.1266], ["N", 0.6667, 0.6667, 0.1266], ["N", 0.8333, 1.0, 0.1266], ["N", 0.6667, 0.1667, 0.1266], ["N", 0.8333, 0.5, 0.1266], ["N", 0.0, 0.8333, 0.1266], ["N", 1.0, 0.3333, 0.1266], ["Ga", 0.1667, 0.6667, 0.1691], ["Ga", 0.3333, 1.0, 0.1691], ["Ga", 0.1667, 0.1667, 0.1691], ["Ga", 0.3333, 0.5, 0.1691], ["Ga", 0.5, 0.8333, 0.1691], ["Ga", 0.5, 0.3333, 0.1691], ["Ga", 0.6667, 0.6667, 0.1691], ["Ga", 0.8333, 1.0, 0.1691], ["Ga", 0.6667, 0.1667, 0.1691], ["Ga", 0.8333, 0.5, 0.1691], ["Ga", 0.0, 0.8333, 0.1691], ["Ga", 1.0, 0.3333, 0.1691], ["N", 0.0, 0.5, 0.183], ["N", 0.1667, 0.8333, 0.183], ["N", 0.0, 0.0, 0.183], ["N", 0.1667, 0.3333, 0.183], ["N", 0.3333, 0.6667, 0.183], ["N", 0.3333, 0.1667, 0.183], ["N", 0.5, 0.5, 0.183], ["N", 0.6667, 0.8333, 0.183], ["N", 0.5, 0.0, 0.183], ["N", 0.6667, 0.3333, 0.183], ["N", 0.8333, 0.6667, 0.183], ["N", 0.8333, 0.1667, 0.183], ["Ga", 0.0, 0.5, 0.2255], ["Ga", 0.1667, 0.8333, 0.2255], ["Ga", 0.0, 0.0, 0.2255], ["Ga", 0.1667, 0.3333, 0.2255], ["Ga", 0.3333, 0.6667, 0.2255], ["Ga", 0.3333, 0.1667, 0.2255], ["Ga", 0.5, 0.5, 0.2255], ["Ga", 0.6667, 0.8333, 0.2255], ["Ga", 0.5, 0.0, 0.2255], ["Ga", 0.6667, 0.3333, 0.2255], ["Ga", 0.8333, 0.6667, 0.2255], ["Ga", 0.8333, 0.1667, 0.2255], ["N", 0.1667, 0.6667, 0.2394], ["N", 0.3333, 1.0, 0.2394], ["N", 0.1667, 0.1667, 0.2394], ["N", 0.3333, 0.5, 0.2394], ["N", 0.5, 0.8333, 0.2394], ["N", 0.5, 0.3333, 0.2394], ["N", 0.6667, 0.6667, 0.2394], ["N", 0.8333, 1.0, 0.2394], ["N", 0.6667, 0.1667, 0.2394], ["N", 0.8333, 0.5, 0.2394], ["N", 0.0, 0.8333, 0.2394], ["N", 1.0, 0.3333, 0.2394], ["H", 0.3333, 1.0, 0.2615], ["H", 0.1667, 0.1667, 0.2615], ["H", 0.3333, 0.5, 0.2615], ["H", 0.5, 0.8333, 0.2615], ["H", 0.6667, 0.6667, 0.2615], ["H", 0.6667, 0.1667, 0.2615], ["H", 0.8333, 0.5, 0.2615], ["H", 0.0, 0.8333, 0.2615], ["H", 1.0, 0.3333, 0.2615], ["O", 0.5017, 0.2527, 0.8591], ["Ta", 0.1277, 0.403, 0.8121], ["Ta", 0.8534, 0.342, 0.6721], ["O", 0.3605, 0.1538, 0.9569], ["Ta", 0.3621, 0.2939, 0.8408], ["O", 0.7001, 0.1092, 0.7689], ["O", 0.6444, 0.3372, 0.9638], ["O", 0.3205, 0.6518, 0.6476], ["O", 0.8811, 0.0009, 0.691], ["O", 0.8197, 0.5871, 0.8045], ["N", 0.8054, 0.3197, 0.8614], ["O", 0.6386, 0.0559, 0.8822], ["O", 0.64, 0.4287, 0.7214], ["O", 0.8379, 0.8318, 0.8654], ["N", 0.1568, 0.3423, 0.6494], ["Ta", 0.657, 0.6786, 0.8659], ["O", 0.6708, 0.8137, 0.6471], ["N", 0.436, 0.2429, 0.6936], ["Ta", 0.5075, 0.6546, 0.9373], ["O", 0.6983, 0.5237, 0.8665], ["O", 0.9258, 0.0737, 0.75], ["N", 0.4293, 0.4785, 0.8584], ["N", 0.1553, 0.004, 0.7528], ["Ta", 0.956, 0.6217, 0.9333], ["Ta", 0.799, 0.8167, 0.673], ["N", 0.1489, 0.1361, 0.7005], ["N", 0.1834, 0.6809, 0.6951], ["O", 0.5572, 0.8303, 0.7764], ["Ta", 0.1665, 0.4888, 0.9348], ["Ta", 0.7669, 0.1293, 0.8505], ["O", 0.1547, 0.839, 0.7967], ["O", 0.2382, 0.324, 0.8155], ["Ta", 0.0041, 0.6609, 0.7911], ["O", 0.3252, 0.6408, 0.9603], ["O", 0.0162, 0.5205, 0.9604], ["Ta", 0.163, 0.7779, 0.8778], ["O", 0.3153, 0.9429, 0.9058], ["Ta", 0.9072, 0.2159, 0.7683], ["O", 0.4893, 0.509, 0.961], ["Ta", 0.0223, 0.9968, 0.7284], ["O", 0.0377, 0.8085, 0.9138], ["Ta", 0.9977, 0.4581, 0.8786], ["O", 0.484, 0.55, 0.766], ["O", 0.3, 0.7521, 0.8618], ["O", 0.7226, 0.3461, 0.648], ["Ta", 0.8008, 0.621, 0.7237], ["O", 0.918, 0.2419, 0.8114], ["Ta", 0.0563, 0.1446, 0.6652], ["O", 0.1491, 0.3514, 0.9614], ["Ta", 0.0573, 0.7421, 0.6784], ["O", 0.4681, 0.9565, 0.6503], ["O", 0.8701, 0.7058, 0.6511], ["Ta", 0.3988, 0.6529, 0.7705], ["O", 0.2366, 0.6046, 0.7471], ["O", 0.4253, 0.9551, 0.7852], ["O", 0.8608, 0.6583, 0.9621], ["O", 0.1798, 0.8315, 0.9625], ["Si", 0.5274, 0.2015, 0.9479], ["O", 0.0096, 0.6227, 0.8591], ["O", 0.0542, 0.5325, 0.8002], ["O", 0.4727, 0.021, 0.7117], ["Ta", 0.2978, 0.0276, 0.7811], ["Ta", 0.0582, 0.5399, 0.7294], ["O", 0.0179, 0.5016, 0.6495], ["Ta", 0.6656, 0.3537, 0.8801], ["O", 0.8242, 0.4777, 0.9102], ["O", 0.872, 0.1971, 0.6515], ["O", 0.6442, 0.6845, 0.8216], ["O", 0.232, 0.9447, 0.689], ["Ta", 0.3449, 0.5869, 0.8692], ["N", 0.0606, 0.0038, 0.9595], ["O", 0.6269, 0.6552, 0.908], ["O", 0.1439, 0.7984, 0.6435], ["Ta", 0.1742, 0.9648, 0.9392], ["O", 0.197, 0.1717, 0.8625], ["N", 0.2335, 0.1393, 0.6493], ["N", 0.1137, 0.62, 0.9091], ["O", 0.476, 0.7847, 0.7013], ["O", 0.6381, 0.8017, 0.9611], ["Si", 0.5813, 0.9817, 0.7878], ["O", 0.7307, 0.2524, 0.7032], ["O", 0.3134, 0.591, 0.8055], ["O", 0.9987, 0.9962, 0.8149], ["Ta", 0.5016, 0.982, 0.9132], ["O", 0.6424, 0.0159, 0.8209], ["Ta", 0.21, 0.504, 0.6726], ["O", 0.017, 0.3546, 0.9105], ["O", 0.3501, 0.4812, 0.6952], ["O", 0.9083, 0.5444, 0.6968], ["N", 0.6721, 0.6493, 0.6964], ["O", 0.5144, 0.4732, 0.6497], ["Ta", 0.5062, 0.4592, 0.689], ["O", 0.3156, 0.1322, 0.8122], ["O", 0.5311, 0.7484, 0.8654], ["O", 0.4575, 0.1758, 0.7568], ["Ta", 0.018, 0.0001, 0.8521], ["O", 0.522, 0.3959, 0.8091], ["N", 0.5314, 0.049, 0.9543], ["Ta", 0.3873, 0.8626, 0.6856], ["O", 0.9579, 0.9761, 0.6432], ["O", 0.1225, 0.9042, 0.8586], ["Si", 0.2748, 0.1101, 0.6829], ["O", 0.1042, 0.3397, 0.7719], ["O", 0.9064, 0.1004, 0.8624], ["Ta", 0.5501, 0.21, 0.7212], ["O", 0.7516, 0.6711, 0.7577], ["N", 0.9507, 0.809, 0.7052], ["O", 0.039, 0.3964, 0.6977], ["N", 0.3273, 0.5386, 0.9097], ["O", 0.4885, 0.818, 0.9191], ["N", 0.9807, 0.6392, 0.7493], ["Ta", 0.6399, 0.5667, 0.7941], ["O", 0.9128, 0.3631, 0.7467], ["O", 0.5569, 0.2219, 0.9132], ["N", 0.1377, 0.456, 0.8546]]}, "definitions": "The barrier for holes is the channel's valence edge less the insulator's, and that for electrons is the insulator's conduction edge less the channel's. By our own rule, the glass's valence edge passes over one filled level for every 20 anions, which in oxides usually puts it 0.2 to 0.7 eV under the highest, and with nitrogen can put it further. Its conduction edge passes over up to as many empty levels that are spread over fewer than ten atoms.", "run_times": ["r²SCAN and HSE06 on the channel's crystal (4 atoms): 11 s on 16 vCPUs (Intel Xeon).", "melt, quench and vibrations of the glass with PET-MAD, 6 runs (100 atoms): 990 to 1,736 s each on 4 vCPUs (AMD EPYC, Intel Xeon).", "r²SCAN relaxation of the glass in the DFT code, 6 runs (100 atoms): 246 to 789 s each on 16 vCPUs (Intel Xeon).", "levels of the glass in the DFT code, once with HSE06 and twice with dielectric-dependent PBE0, 6 runs (100 atoms): 361 to 984 s each on 16 vCPUs (Intel Xeon).", "melt and quench of the insulator on the channel with PET-MAD, 10 runs (283 atoms): 893 to 1,478 s each on 16 vCPUs (AMD EPYC, Intel Xeon).", "r²SCAN relaxation of the stack in the DFT code, 10 runs (373 atoms): 427 to 1,465 s each on 16 vCPUs (Intel Xeon)."]}